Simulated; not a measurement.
{"formula": "SrAg2GaF8", "space_group": "P2/m", "property": "band gap and magnetic moments under pressure", "method": {"name": "r²SCAN, from cells of slightly less and more volume with the shape and atoms relaxed, at 0 K", "program": "dft", "known_error": "In our tests of r²SCAN on nine mostly stiff crystals without moments, the gap's dE/d ln V was on average 1.0 eV from the measured one and its dE/dP 7 meV per GPa, though a soft crystal's error per GPa can be many times that, and those tests say nothing of a magnet's slopes."}, "notes": ["The remaining notes are on the crystal's structure and ground state.", "r²SCAN can choose the wrong magnetic order, or give one to a crystal that really has none."], "caution": "Some of these results are doubtful; see the notes after them.", "values": {"gap_slope_with_pressure_meV_per_GPa": -38.0, "gap_slope_with_log_volume_eV": 1.25, "least_direct_gap_slope_with_log_volume_eV": 0.58, "log_moment_slope_with_log_volume": 0.05, "hydrostatic_bulk_modulus_GPa": 33.0}, "structure": {"cell": {"a": 4.555, "b": 7.035, "c": 5.331, "beta": 96.16}, "sites": [["Ag", "2i", 0, 0.2618, 0], ["Sr", "1g", 0.5, 0, 0.5], ["Ga", "1h", 0.5, 0.5, 0.5], ["F", "2m", 0.0267, 0, 0.2409], ["F", "2n", 0.1365, 0.5, 0.2808], ["F", "4o", 0.3874, 0.2999, 0.7084]], "relaxed_in": "r²SCAN", "starting_structure": "a calculated one from the Alexandria database"}, "ground_state": {"method": "r²SCAN", "program": "dft", "energy_above_hull_meV_per_atom": 64, "band_gap_eV": 0.34, "magnetic_order": "ferromagnetic", "kind_of_order_is_decided_in_this_method": false}, "notes_on_the_results": {"notes": ["With 1% less and more volume (steps of 0.01 in ln V), and the shape and atoms relaxed, in the same magnetic order, the pressure changes by +0.37 and −0.29 GPa, which is a bulk modulus of 33.0 GPa. Each 1% of volume changes a by 0.82%, b by −0.07% and c by 0.20%, and the angles too.", "The r²SCAN gap changes by −12 meV when squeezed and by +13 meV when stretched, so dE/d ln V is 1.25 eV and dE/dP is −38.0 meV per GPa.", "The least direct gap changes by −5 meV when squeezed and by +6 meV when stretched, so its dE/d ln V is 0.58 eV and its dE/dP is −17.7 meV per GPa.", "The integral of the spin density's size, which is 0.09 μB per atom, changes by −0.05% when squeezed and by +0.04% when stretched, so d ln m/d ln V is 0.05. The net moment doesn't change.", "A slope of under 1 eV in the volume is within the method's error, so even its sign is unsure.", "The remaining notes are on the crystal's structure and ground state.", "The magnetic order is undecided, since the lowest states are too close to rank with confidence.", "The gap depends on the order: in r²SCAN and on the same k-points, another state, with opposed spins and no net moment, has a gap that is 0.22 eV wider.", "Without a U, the gap in r²SCAN of a compound with moments on an open d shell can be several times too narrow."]}, "run_times": {"this_property": ["r²SCAN relaxation in a fixed cell, 9 runs (12 atoms, 224 k-points, spin-polarised): from 14 s (1 step) to 34 s (5 steps) on 16 vCPUs (AMD EPYC), summing to 3.6 min.", "r²SCAN single point with band energies, 3 runs (12 atoms, 224 k-points, bands at 77 k-points, spin-polarised): 15 to 17 s each on 16 vCPUs (AMD EPYC), summing to 49 s.", "Together these used 71 vCPU-minutes."]}}